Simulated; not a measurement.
{"formula": "Co2Al2Ge", "space_group": "P-3m1", "property": "electric field gradients and quadrupole couplings", "method": {"name": "r²SCAN", "program": "dft", "known_error": "In our tests on 74 crystals, 83 quadrupole couplings of various elements lay typically 10% from the measured ones, and within 25% four times in five, though small ones can be far off."}, "notes": ["The gradients are for atoms at rest. Vzz is the tensor's principal value of largest size. A coupling is the size of eQVzz/h, for the isotope's tabulated quadrupole moment Q (Stone, IAEA, INDC(NDS)-0833, 2021).", "The remaining notes are on the crystal's structure and ground state.", "r²SCAN puts the magnetic metals Cr, Fe and Co too low in energy beside many of their compounds, so one that has been made can seem unstable, most of all where that element is among its competing phases."], "caution": "Some of these results are doubtful; see the notes after them.", "structure": {"cell": {"a": 3.944, "c": 4.907}, "sites": [["Co", "2d", "1/3", "2/3", 0.1412], ["Al", "2d", "1/3", "2/3", 0.6409], ["Ge", "1a", 0, 0, 0]], "relaxed_in": "r²SCAN", "starting_structure": "a calculated one from the Alexandria database"}, "values": {"sites": {"Co": {"Vzz_1e21_V_per_m2": -1.76, "asymmetry": 0.0, "isotope": "59Co", "quadrupole_coupling_size_MHz": 17.9, "highest_NQR_line_MHz": 3.83}, "Al": {"Vzz_1e21_V_per_m2": -2.4, "asymmetry": 0.0, "Vzz_axis": "along c (towards a neighbouring Co)", "isotope": "27Al", "quadrupole_coupling_size_MHz": 8.51, "highest_NQR_line_MHz": 2.55}, "Ge": {"Vzz_1e21_V_per_m2": 14.9, "asymmetry": 0.0, "isotope": "73Ge", "quadrupole_coupling_size_MHz": 70.5, "highest_NQR_line_MHz": 11.8}}}, "ground_state": {"method": "r²SCAN", "program": "dft", "energy_above_hull_meV_per_atom": 122, "magnetic_order": "none"}, "notes_on_the_results": {"notes": ["By Löwdin's projections, Al's p orbital along the axis of Vzz holds 0.85 electrons, and the two across it 0.70 each on average. These counts move charge from anions to cations, so they compare only between sites with like neighbours, and to about 0.03 electron. In our tests an imbalance of under 0.2 electron followed the gradient poorly.", "At Co and Ge, a coarser mesh of k-points may change the gradient by up to a quarter, or by 0.04 × 10²¹ V/m² where it is small."]}, "run_times": {"this_property": ["r²SCAN single point with electric field gradients (5 atoms, 6,174 k-points): 8 s on 16 vCPUs (AMD EPYC).", "r²SCAN single point with electric field gradients (5 atoms, 3,328 k-points): 18 s on 4 vCPUs (AMD EPYC).", "r²SCAN single point (5 atoms, 1,690 k-points): 14 s on 4 vCPUs (AMD EPYC).", "Together these used 4.3 vCPU-minutes."]}}